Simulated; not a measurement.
{"molecule": "CuI2", "what": "The cross section and rate for the ionisation of copper diiodide by electrons, with its polarisability, in the gas", "formula": "CuI2", "about": "Each species is calculated as one molecule in vacuum, in its lowest form found. Molecules are chosen to fill series, and some have never been made.", "series": ["The ions of MI2, in the gas", "The ions of CuX2, in the gas"], "method": {"structure": "The lowest form found of the neutral, a doublet, from starts that the learned potential OrbMol-v2 proposed. It was relaxed in ωB97X-D3(BJ), in PySCF.", "cross_section": "The binary-encounter-Bethe (BEB) model of Kim and Rudd (Phys. Rev. A 50, 3954), a formula with no fitted constant, on the binding and kinetic energies of Hartree–Fock orbitals from PySCF 2.15.1. Those are in def2-TZVP. The level with the largest share (35%) of the orbital that ωB97X-D3(BJ)'s ion lacks is moved to ωB97M-V's vertical ionisation energy, as is any that lies above that, and the others keep Hartree–Fock's energies, which are often too deep. The rates depend strongly on those levels, so they're rougher than the peak. It's the total over all the ions that a collision gives, but leaves out excitation followed by autoionisation. Orbitals of like energies are listed together. Atoms beyond Ne have that basis uncontracted, and SBKJC core potentials, after Huo and Kim (Chem. Phys. Lett. 319, 576). Ionisation from those cores is left out.", "on_G₀W₀'s_levels": "The same sum, on ωB97X-D3(BJ)'s orbitals in that basis, with their binding energies from PySCF's G₀W₀ (density-fitted, by analytic continuation), and with no level moved. Each estimates a band of the photoelectron spectrum, without spin–orbit coupling, though beyond about 20 eV a real band often breaks up into satellites. Levels that DFT puts deeper than 40 eV only keep DFT's energies, and are marked so. A level's make-up is Löwdin's, in the free atoms' orbitals. Each spin has levels of its own, which only roughly stand for the ion's multiplets.", "dipole_and_polarisability": "ωB97M-V without its VV10 term, in PySCF, with all electrons in x2c-TZVPPall and diffuse functions. The polarisability is the electronic part alone, from the dipole in small static fields."}, "checks_against_measurements": ["On 1 measured peak cross section of a transition metal's compound, BEB on Hartree–Fock's levels is off by 0.30 Å² (2.0%), but that is too few to judge. BEB on G₀W₀'s levels is off by 9.7%.", "The rates, and the cross sections away from the peak, aren't checked.", "On 23 measured first photoelectron bands of transition metals' compounds (mostly closed shells), G₀W₀ is off by a mean of 0.25 eV (2.6%) and at most 0.7 eV, which passes the limit of 5% that was set beforehand. Their deeper levels aren't checked.", "On 16 measured polarisabilities (of hydrides, halides, three metallocenes and OsO4), ωB97M-V is off by a mean of 0.31 Å³ (3.6%), which passes the limit of 6% that was set beforehand, as do its trends. It had no case like this one, so this counts as unchecked."], "doubts": ["Some of these results are doubtful; see the notes after them."], "vertical_ionisation_energy_eV": {"ωB97M-V": 8.73, "PBE0-D3(BJ)": 8.96, "r²SCAN-D4": 8.82, "B2GP-PLYP-D3(BJ)": 7.84, "CCSD(T)": 8.67}, "Hartree–Fock_orbitals_[binding_eV,kinetic_eV,electrons]": [[8.7, 18.0, 2, "moved to the ionisation energy"], [8.8, 19.2, 1, "moved to the ionisation energy"], [8.9, 18.2, 1], [9.8, 22.6, 2], [12.0, 32.0, 1], [12.4, 35.2, 1], [12.4, 76.2, 1], [12.7, 83.1, 1], [13.9, 74.0, 1], [14.0, 228.2, 1], [14.8, 257.0, 4], [15.3, 228.3, 2], [15.4, 168.3, 2], [15.7, 189.9, 1], [22.6, 12.9, 2], [24.9, 12.7, 1], [27.3, 11.7, 1], [93.3, 137.3, 6], [142.0, 72.1, 2]], "BEB_cross_section_Å²": {"10 eV": 0.648, "12 eV": 1.97, "15 eV": 3.98, "20 eV": 6.76, "30 eV": 9.98, "50 eV": 12.2, "70 eV": 12.4, "100 eV": 11.8, "200 eV": 9.34, "500 eV": 5.69, "1000 eV": 3.55}, "its_peak": {"eV": 64, "Å²": 12.4}, "BEB_rate_coefficient_for_Maxwellian_electrons_m³_per_s": {"kT = 2 eV": {"value": 9.1e-16, "with_the_methods'_highest_and_lowest_ionisation_energies": [8.1e-16, 1.4e-15]}, "kT = 3 eV": {"value": 5.5e-15, "with_the_methods'_highest_and_lowest_ionisation_energies": [5.1e-15, 7.4e-15]}, "kT = 5 eV": {"value": 2.7e-14, "with_the_methods'_highest_and_lowest_ionisation_energies": [2.6e-14, 3.3e-14]}, "kT = 10 eV": {"value": 1.1e-13, "with_the_methods'_highest_and_lowest_ionisation_energies": [1.1e-13, 1.2e-13]}}, "on_G₀W₀'s_levels": {"G₀W₀_levels_[binding_eV,kinetic_eV,electrons,make-up]": [[9.3, 12.5, 1, "98% I 5p"], [9.5, 41.6, 1, "92% I 5p"], [9.7, 38.3, 1, "93% I 5p"], [10.0, 33.1, 1, "95% I 5p"], [10.2, 12.8, 2, "99% I 5p"], [10.5, 13.0, 1, "99% I 5p"], [10.7, 144.2, 1, "62% Cu 3d, 38% I 5p"], [10.9, 16.1, 2, "98% I 5p"], [11.0, 84.2, 2, "54% I 5p, 24% Cu 3d"], [12.0, 259.6, 2, "98% Cu 3d"], [12.3, 234.1, 1, "92% Cu 3d"], [12.4, 264.4, 2, "99% Cu 3d"], [12.7, 239.8, 1, "93% Cu 3d"], [13.0, 249.0, 1, "95% Cu 3d"], [13.2, 188.7, 2, "73% Cu 3d, 22% I 5p"], [21.0, 11.1, 2, "100% I 5s"], [21.2, 13.7, 2, "86% I 5s"], [81.9, 137.5, 6, "100% Cu 3p", "DFT's"], [125.8, 72.1, 2, "99% Cu 3s", "DFT's"]], "BEB_cross_section_Å²": {"10 eV": 0.126, "12 eV": 1.51, "15 eV": 4.02, "20 eV": 7.18, "30 eV": 11.0, "50 eV": 13.4, "70 eV": 13.6, "100 eV": 12.9, "200 eV": 10.3, "500 eV": 6.29, "1000 eV": 3.93}, "its_peak": {"eV": 64, "Å²": 13.6}, "BEB_rate_coefficient_for_Maxwellian_electrons_m³_per_s": {"kT = 2 eV": 6.9e-16, "kT = 3 eV": 4.9e-15, "kT = 5 eV": 2.7e-14, "kT = 10 eV": 1.2e-13}, "agreement": "Its first level, at 9.34 eV, is 3% above ωB97M-V's vertical ionisation energy without its spin–orbit shift. Its peak is 10% above that on Hartree–Fock's levels, and its rate at kT = 3 eV is 11% below theirs."}, "in_ωB97M-V": {"dipole_moment_D": 0.0, "mean_polarisability_Å³": 31.9}, "atoms_in_ωB97X-D3(BJ)_Å": "Cu 0.000 0.000 0.000; I -1.987 0.484 1.179; I 1.990 -0.482 -1.177", "notes_on_the_results": {"doubts": ["Hartree–Fock settled in another electronic state than DFT's, so the sum on its levels is rougher than usual.", "The double hybrid lies 0.90 eV outside the other functionals' range for the vertical ionisation energy. Either side may be wrong, as where one determinant describes a species badly.", "The spin–orbit shift, which is only rough for a transition metal's ions, is 0.33 eV for the vertical ionisation energy."]}, "run_times": ["ωB97X-D3(BJ) relaxations of a neutral species, with its vibrations, and its single points in four functionals and with spin–orbit coupling, and its ions at that structure, its Hartree–Fock orbitals and its dipole in small fields, in PySCF (3 atoms): 655 s on 4 vCPUs (Intel Xeon).", "ωB97X-D3(BJ) single points of a neutral and its cation, with the neutral's Hartree–Fock orbitals and G0W0 levels, in PySCF (3 atoms): 124 s on 4 vCPUs (Intel Xeon)."]}